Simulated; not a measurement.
{"material": "amorphous SiO₂/largely crystalline HfO₂ with an oxide layer of 75% Pb and 25% Cs", "family": "dipole layers between amorphous silica and largely crystalline hafnia", "design": {"dopant": "Cs", "codopant": "Pb", "share": 75}, "added_cations_1e14_per_cm2": {"Cs": 1.81, "Pb": 5.44}, "method": "Learned potentials made this structure. NEP89 quenched the two films, and PET-MAD relaxed them, and then, with every mass set to 25 u, melted the middle of the stack at 5000 K, held it at 3200 K for 4.5 ps, cooled it to 1400 K in 9 ps and then to 100 K, and relaxed it. r²SCAN at 500 eV (PAW, Γ point, dipole correction) then relaxed it for up to 12 steps, towards 0.12 eV/Å. Atoms tagged 0 stayed where the potentials put them, and those tagged 2 moved as one body. The undoped stacks' and crystalline oxides' values were calculated beforehand in the DFT code, with the same PAW files. A threshold shift is the vacuum step of a blank, which is the same stack with a layer of HfO₂, less this stack's.", "check_against_measurements": "This method missed its check: for six elements, differences between mean shifts were 0.32 V off, where 0.25 was allowed and predicting no change gives 0.44. That supports a large change's direction, and not its size. The other quantities are unchecked. No measured shift was compared for Cs. No measured shift was compared for Pb.", "limits": "There is no silicon channel, gate metal or fixed charge, and the layer was put at the interface by hand. The potentials have no explicit long-range electrostatics. PET-MAD's energies favour large dipoles more than r²SCAN's do, so it probably exaggerates differences between layers. The slab's free faces can set its gap. The melt's height is fixed by an assumed volume for each oxide, which the added thickness mostly repeats.", "note": "This is one small glass. Its step scatters from glass to glass by 0.6 to 1.2 V, depending on the layer, so only the mean of many is a prediction. A state's shares are as the DFT code divides it among the atoms, and another division would give other shares.", "zero_of_the_shifts": "The blank only adds HfO₂ to HfO₂, which should shift nothing, yet its vacuum step lies 0.26 ± 0.05 V from that of the stack with no layer, for an unknown cause. So the zero of these shifts is unsure by about that much, and those from the blank were mostly more negative than the measured ones.", "threshold_shift_of_all_cells_V": {"mean": -1.32, "standard_error": 0.08, "cells": 127, "mean_from_the_stack_with_no_layer": -1.052}, "r2SCAN": {"vacuum_step_hafnia_less_silica_eV": -0.197, "slab_gap_eV": 3.243, "highest_filled_state_shares": {"O": 0.7, "Si": 0.02, "Hf": 0.0, "Pb": 0.27, "Cs": 0.01}, "lowest_empty_state_shares": {"O": 0.41, "Si": 0.02, "Hf": 0.06, "Pb": 0.51, "Cs": 0.0}, "threshold_shift_V": -1.388, "largest_force_left_eV_per_angstrom": 0.531, "dopants": {"Cs": {"effective_coordination_number": 6.92, "oxygen_bond_angstrom": 3.138, "share_of_its_oxygens_on_Si": 0.62, "share_of_its_oxygens_on_Hf": 0.44}, "Pb": {"effective_coordination_number": 3.29, "oxygen_bond_angstrom": 2.333, "share_of_its_oxygens_on_Si": 0.5, "share_of_its_oxygens_on_Hf": 0.59}}, "Si_O_Si_bridges": 42, "oxygens_on_one_Si": 12, "O_O_bonds": 0}, "structure_from_the_learned_potentials": {"cell_angstrom": [10.5, 10.5, 30.0], "elements": "O O Si O O O O Si O O O Si O O O Si O Si Si O O O O O O O Si O Si Si O O O Si O O Si O Si O Si O O O O Si O O Si O Si O O O O Si O O Si O O Si Si O O Si Si O Si Si O O O Hf O Hf O Hf Hf Hf Hf Hf O O O O O Hf O O O O O O O Hf O Hf O Hf O Hf O O Hf O Hf O Hf O O O Hf O O O O Hf O O O O O Hf O Hf Hf O O O Hf O Hf O O O O Hf O Hf O O O O O Pb O Pb O O Cs Cs Pb Pb O O Pb O Pb", "tags": "011101100111100111110100110110010101000001100110000011000111101100001101111222121222221211121211222122211122121111222122121211211211111122222121111111111111111", "positions_angstrom": [[8.967, 6.445, 8.34], [7.859, 1.029, 12.739], [8.96, 2.224, 17.247], [4.829, 6.829, 9.907], [9.405, 0.626, 8.226], [8.533, 6.416, 12.59], [9.134, 4.955, 10.411], [9.169, 3.607, 6.471], [5.308, 5.463, 5.512], [5.401, 3.232, 13.195], [7.683, 9.004, 12.486], [7.484, 7.498, 11.963], [8.537, 0.863, 16.424], [7.286, 8.563, 8.104], [1.901, 3.538, 7.753], [9.456, 0.959, 12.408], [7.308, 0.251, 9.678], [2.015, 4.299, 9.169], [8.912, 10.452, 9.576], [2.825, 9.752, 10.004], [4.008, 9.13, 7.592], [3.594, 4.691, 9.305], [6.119, 5.39, 7.945], [0.86, 5.498, 9.013], [1.671, 8.984, 13.899], [5.598, 0.045, 11.611], [3.455, 10.267, 8.588], [7.856, 3.868, 12.376], [0.374, 9.564, 14.616], [6.698, 5.622, 6.393], [3.082, 10.198, 5.431], [9.661, 0.306, 10.938], [2.336, 0.606, 7.764], [6.758, 10.32, 12.853], [7.866, 4.524, 6.046], [10.168, 2.366, 12.181], [9.377, 0.523, 6.599], [7.292, 7.122, 6.037], [1.704, 3.716, 6.15], [3.676, 7.601, 5.297], [1.979, 0.696, 6.169], [10.222, 0.143, 13.552], [5.938, 7.143, 12.301], [3.804, 6.419, 7.477], [4.608, 0.813, 9.111], [0.931, 3.38, 12.047], [6.179, 2.392, 10.703], [8.884, 2.026, 6.147], [8.414, 7.812, 9.014], [9.402, 3.874, 8.056], [4.685, 5.792, 8.668], [0.396, 0.261, 6.022], [1.467, 3.49, 10.472], [0.07, 4.75, 12.49], [2.661, 4.949, 5.587], [9.754, 5.168, 8.961], [0.123, 4.007, 5.789], [4.432, 6.4, 15.056], [6.301, 3.512, 11.916], [3.609, 6.041, 12.27], [7.668, 7.408, 10.378], [7.172, 8.71, 6.47], [9.005, 4.944, 12.016], [2.149, 2.916, 12.939], [8.358, 9.813, 6.101], [4.127, 9.036, 5.976], [3.829, 6.07, 5.894], [2.122, 2.226, 5.593], [4.946, 6.166, 11.403], [5.9, 0.893, 10.185], [5.762, 9.239, 5.804], [9.494, 8.918, 9.388], [9.697, 8.566, 15.18], [7.271, 8.44, 19.323], [2.454, 9.804, 18.973], [3.871, 9.47, 23.168], [0.37, 5.588, 24.648], [2.118, 1.633, 24.272], [5.628, 5.897, 20.597], [7.367, 4.226, 23.178], [7.247, 3.284, 19.319], [2.12, 6.885, 24.276], [9.11, 5.636, 22.697], [7.372, 8.033, 24.703], [9.107, 0.385, 22.685], [0.369, 8.031, 24.699], [3.889, 9.749, 21.08], [0.369, 4.222, 23.174], [7.367, 9.74, 20.998], [0.425, 4.488, 21.034], [7.382, 1.766, 20.7], [5.622, 8.355, 22.888], [6.013, 10.178, 14.244], [2.118, 5.635, 22.693], [5.548, 4.504, 19.071], [2.145, 5.882, 20.557], [7.367, 2.78, 24.701], [7.369, 9.471, 23.168], [9.116, 3.109, 22.885], [0.392, 3.299, 19.373], [9.118, 8.355, 22.884], [0.368, 9.47, 23.17], [7.364, 0.338, 24.643], [0.376, 6.95, 20.538], [9.073, 5.955, 20.488], [2.486, 7.132, 18.923], [9.115, 1.635, 24.271], [5.617, 3.109, 22.887], [3.939, 8.435, 19.509], [5.62, 5.637, 22.695], [3.806, 1.761, 20.824], [0.605, 10.354, 16.082], [2.091, 0.547, 20.514], [7.255, 8.918, 17.009], [3.871, 0.336, 24.641], [2.121, 3.106, 22.882], [0.369, 2.779, 24.694], [9.137, 0.542, 20.55], [5.616, 0.386, 22.683], [3.87, 8.03, 24.699], [0.367, 1.788, 20.692], [2.119, 8.356, 22.884], [7.313, 4.517, 20.994], [5.621, 6.884, 24.281], [8.738, 7.148, 18.788], [3.86, 3.22, 19.457], [5.617, 1.631, 24.271], [8.883, 9.852, 18.911], [2.145, 1.973, 18.807], [0.361, 0.338, 24.641], [5.612, 0.652, 20.555], [9.128, 1.907, 18.87], [9.115, 9.494, 16.88], [9.139, 4.419, 19.166], [3.87, 4.475, 21.037], [0.366, 9.793, 20.94], [7.366, 5.589, 24.659], [9.118, 6.886, 24.28], [3.866, 2.778, 24.701], [3.869, 4.222, 23.175], [2.116, 0.383, 22.688], [10.467, 2.805, 16.99], [3.869, 5.588, 24.65], [3.899, 7.016, 20.98], [5.519, 2.03, 18.961], [3.039, 0.264, 12.001], [5.808, 4.84, 11.112], [6.094, 0.302, 16.477], [7.663, 3.166, 17.234], [2.134, 4.435, 19.083], [7.137, 5.942, 16.143], [1.078, 7.586, 11.284], [4.022, 8.031, 13.885], [0.622, 8.305, 18.807], [5.581, 7.267, 19.013], [5.557, 9.803, 19.047], [1.841, 1.653, 16.501], [7.334, 7.052, 20.874], [3.714, 4.401, 14.16]]}, "structure_after_r2SCAN": {"cell_angstrom": [10.5, 10.5, 30.0], "elements": "O O Si O O O O Si O O O Si O O O Si O Si Si O O O O O O O Si O Si Si O O O Si O O Si O Si O Si O O O O Si O O Si O Si O O O O Si O O Si O O Si Si O O Si Si O Si Si O O O Hf O Hf O Hf Hf Hf Hf Hf O O O O O Hf O O O O O O O Hf O Hf O Hf O Hf O O Hf O Hf O Hf O O O Hf O O O O Hf O O O O O Hf O Hf Hf O O O Hf O Hf O O O O Hf O Hf O O O O O Pb O Pb O O Cs Cs Pb Pb O O Pb O Pb", "tags": "011101100111100111110100110110010101000001100110000011000111101100001101111222121222221211121211222122211122121111222122121211211211111122222121111111111111111", "positions_angstrom": [[8.967, 6.445, 8.34], [7.898, 1.036, 12.751], [9.589, 2.46, 16.742], [4.82, 6.828, 9.907], [9.405, 0.626, 8.226], [8.529, 6.417, 12.575], [9.148, 4.957, 10.415], [9.169, 3.607, 6.471], [5.308, 5.463, 5.512], [5.373, 3.078, 13.083], [7.788, 9.017, 12.461], [7.52, 7.526, 11.944], [9.157, 1.067, 15.995], [7.286, 8.563, 8.104], [1.901, 3.538, 7.753], [9.467, 1.042, 12.303], [7.313, 0.238, 9.607], [2.022, 4.309, 9.169], [8.908, 10.427, 9.549], [2.808, 9.737, 9.966], [4.008, 9.13, 7.592], [3.605, 4.688, 9.289], [6.119, 5.39, 7.945], [0.86, 5.498, 9.013], [2.167, 9.578, 13.314], [5.688, 0.033, 11.556], [3.455, 10.267, 8.588], [7.836, 3.881, 12.385], [0.881, 9.869, 14.241], [6.698, 5.622, 6.393], [3.082, 10.198, 5.431], [9.642, 0.248, 10.915], [2.336, 0.606, 7.764], [6.805, 10.308, 12.788], [7.866, 4.524, 6.046], [10.058, 2.461, 11.889], [9.377, 0.523, 6.599], [7.292, 7.122, 6.037], [1.704, 3.716, 6.15], [3.676, 7.601, 5.297], [1.979, 0.696, 6.169], [10.397, 0.374, 13.392], [5.947, 7.258, 12.267], [3.804, 6.419, 7.477], [4.608, 0.813, 9.111], [0.882, 3.386, 12.045], [6.24, 2.41, 10.617], [8.884, 2.026, 6.147], [8.414, 7.812, 9.014], [9.402, 3.874, 8.056], [4.685, 5.792, 8.668], [0.396, 0.261, 6.022], [1.545, 3.548, 10.521], [0.05, 4.753, 12.542], [2.661, 4.949, 5.587], [9.754, 5.168, 8.961], [0.123, 4.007, 5.789], [5.248, 6.071, 14.905], [6.311, 3.489, 11.869], [3.668, 6.096, 12.337], [7.661, 7.404, 10.362], [7.172, 8.71, 6.47], [9.002, 4.934, 12.016], [1.968, 2.789, 13.009], [8.358, 9.813, 6.101], [4.127, 9.036, 5.976], [3.829, 6.07, 5.894], [2.122, 2.226, 5.593], [4.968, 6.215, 11.421], [5.926, 0.891, 10.147], [5.762, 9.239, 5.804], [9.51, 8.902, 9.349], [10.44, 8.656, 14.814], [7.898, 8.72, 18.832], [3.081, 10.091, 18.451], [4.506, 9.798, 22.635], [1.004, 5.917, 24.115], [2.753, 1.961, 23.739], [6.259, 6.19, 20.068], [8.002, 4.554, 22.645], [7.884, 3.573, 18.805], [2.754, 7.214, 23.743], [9.744, 5.964, 22.164], [8.006, 8.362, 24.17], [9.742, 0.713, 22.152], [1.004, 8.359, 24.166], [4.535, 10.069, 20.543], [1.004, 4.551, 22.641], [7.976, 10.053, 20.474], [1.052, 4.807, 20.49], [8.01, 2.074, 20.18], [6.257, 8.683, 22.354], [6.024, 10.076, 14.147], [2.753, 5.963, 22.16], [6.191, 4.791, 18.554], [2.779, 6.181, 20.017], [8.001, 3.109, 24.168], [8.003, 9.8, 22.636], [9.75, 3.437, 22.352], [1.024, 3.592, 18.836], [9.753, 8.684, 22.351], [1.003, 9.799, 22.637], [7.998, 0.667, 24.11], [1.027, 7.264, 19.984], [9.725, 6.253, 19.957], [3.16, 7.41, 18.352], [9.75, 1.963, 23.738], [6.252, 3.437, 22.354], [4.573, 8.725, 18.997], [6.255, 5.966, 22.162], [4.438, 2.082, 20.293], [1.182, 10.597, 15.692], [2.719, 0.863, 19.985], [7.827, 9.158, 16.547], [4.505, 0.664, 24.108], [2.755, 3.434, 22.349], [1.004, 3.107, 24.161], [9.782, 0.846, 20.04], [6.251, 0.714, 22.15], [4.504, 8.358, 24.166], [1.0, 2.107, 20.178], [2.754, 8.684, 22.351], [7.959, 4.827, 20.463], [6.255, 7.213, 23.748], [9.382, 7.471, 18.251], [4.487, 3.524, 18.922], [6.252, 1.96, 23.738], [9.51, 10.135, 18.42], [2.765, 2.269, 18.294], [0.996, 0.666, 24.108], [6.241, 0.963, 20.041], [9.77, 2.193, 18.369], [9.69, 9.678, 16.451], [9.77, 4.727, 18.623], [4.501, 4.79, 20.494], [1.004, 10.11, 20.407], [8.001, 5.917, 24.126], [9.753, 7.214, 23.747], [4.501, 3.106, 24.168], [4.504, 4.55, 22.642], [2.751, 0.711, 22.156], [11.081, 3.07, 16.472], [4.504, 5.916, 24.117], [4.524, 7.332, 20.464], [6.152, 2.312, 18.43], [3.021, 0.619, 11.857], [5.814, 4.872, 11.156], [6.644, 0.622, 16.243], [8.285, 3.394, 16.726], [2.761, 4.734, 18.544], [8.024, 6.12, 15.774], [1.225, 7.624, 11.245], [4.465, 7.893, 14.233], [1.303, 8.594, 18.235], [6.211, 7.561, 18.499], [6.182, 10.116, 18.496], [2.438, 1.908, 15.956], [7.975, 7.347, 20.355], [3.945, 4.47, 14.135]]}, "run_times": ["melt and quench of 2 cells with the learned potential PET-MAD, 64 runs (159 atoms): 3,173 to 6,071 s each on 4 vCPUs (AMD EPYC).", "r²SCAN relaxation, 127 runs (159 atoms): 117 to 1,198 s each on 16 vCPUs (AMD EPYC, Intel Xeon).", "HSE06 single point, 4 runs (159 atoms): 474 to 796 s each on 16 vCPUs (AMD EPYC, Intel Xeon)."]}